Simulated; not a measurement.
{"formula": "Li3PmTm2Te6", "space_group": "C2/m", "property": "effective masses", "method": {"name": "r²SCAN+rVV10 without spin–orbit coupling or phonons, as the bare bands' conductivity masses, averaged over each edge's carriers at 300 K", "program": "Our DFT code and BoltzTraP2 26.3.1", "known_error": "We have no test with 4f electrons in the core, and in our tests against HSE06 with spin–orbit coupling, r²SCAN's mean masses were 8% off for the electrons of 12 semiconductors and 13% off for the holes of nine, which were mostly too light."}, "notes": ["A carrier's mass is the harmonic mean over directions.", "The distance to the next band is the least at one k-point, among the states within 0.1 eV of the edge.", "Spin–orbit coupling on its heavy atoms can change the masses markedly.", "Real 4f levels, which are left out, can lie within the gap, and then take the place of a band edge.", "Coordinates of k are in the reciprocal axes of the conventional cell.", "The remaining notes are on the crystal's structure and ground state.", "Pm and Tm are calculated as trivalent, with their 4f electrons held in the core, so those moments and levels are left out. Their PAW files are pslibrary's, regenerated with an added f projector that was set by agreement with VASP.", "Tm's empty 4f level may really lie below the conduction band, and narrow the gap.", "The gap in r²SCAN+rVV10 is typically 20 to 30% too narrow, by our tests.", "With spin–orbit coupling a gap in r²SCAN+rVV10 is usually too narrow, so it needn't be nearer the real one than the gap without.", "The ground state's values with spin–orbit coupling are our DFT code's without it, plus the changes that VASP finds in r²SCAN, since our DFT code can't add it with our PAW files that hold 4f electrons in the core."], "caution": "The crystal's structure or ground state is in some doubt; see the notes after the results.", "values": {"electron_mass_mₑ": 0.4, "electron_masses_by_direction_mₑ": {"along a": 0.36, "along b": 0.37, "normal to the ab plane": 0.49}, "electron_density_of_states_mass_mₑ": 1.1, "effective_density_of_conduction_states_at_300_K_per_cm3": 2.8e+19, "conduction_bottom_at": "zone-boundary point k = (0.5, 0.5, −0.5)", "distance_to_the_next_conduction_band_eV": 0.38, "hole_mass_mₑ": 0.58, "hole_masses_by_direction_mₑ": {"normal to the ab plane": 0.31, "along b": 1.0, "along a": 1.0}, "hole_density_of_states_mass_mₑ": 1.6, "effective_density_of_valence_states_at_300_K_per_cm3": 5.2e+19, "valence_top_at": "Γ", "distance_to_the_next_valence_band_eV": 0.0}, "structure": {"cell": {"a": 7.479, "b": 12.956, "c": 7.44, "beta": 109.55}, "sites": [["Li", "2a", 0, 0, 0], ["Li", "4g", 0, 0.335, 0], ["Pm", "2d", 0, 0.5, 0.5], ["Tm", "4h", 0, 0.1669, 0.5], ["Te", "4i", 0.2421, 0, 0.7552], ["Te", "8j", 0.2439, 0.1713, 0.2457]], "relaxed_in": "r²SCAN+rVV10", "starting_structure": "a calculated one from the Alexandria database"}, "ground_state": {"method": "r²SCAN+rVV10", "program": "our DFT code", "energy_above_hull_meV_per_atom": 3, "magnetic_order_without_4f_moments": "none"}, "notes_on_the_results": {"notes": ["The remaining notes are on the crystal's structure and ground state.", "The ground state's band edges weren't searched for again with spin–orbit coupling, so its gap with that may be too wide."]}, "run_times": {"this_property": ["Our DFT code, r²SCAN+rVV10 single point with band energies, 6 runs (12 atoms, 3×3×3 k-mesh): from 10 s (bands at 263 k-points) to 37 s (bands at 320 k-points) on 16 vCPUs, summing to 2.0 min.", "Our DFT code, r²SCAN+rVV10 single point with band energies (12 atoms, 3×3×3 k-mesh, bands at 1 k-point): 24 s on 4 vCPUs (Intel Xeon).", "BoltzTraP2, band interpolation and Boltzmann transport (12 atoms, 5 bands, 660 irreducible k-points): 26 s on 4 vCPUs (Intel Xeon).", "Together these used 35 vCPU-minutes."]}}